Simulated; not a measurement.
{"formula": "In3AlP4", "space_group": "P-43m", "property": "point defect", "of": {"defect": "Al on In's site"}, "method": {"name": "HSE06 supercell at one k-point, with the atoms held where r²SCAN left them after a search in PBEsol, and corrected for its size", "program": "VASP 6.6.1, with our DFT code for the band gap and the permittivities, and pydefect 0.10.1 for the correction", "known_error": "This sort of defect wasn't checked systematically, but donors' levels deeper than 0.1 eV were 0.3 eV from measured ones on average, and anion vacancies' 0.5 eV."}, "notes": ["VASP then ran HSE06 on one of the defect's structures and on the perfect cell, with the atoms held. Those are the states that were stable in r²SCAN or might become so, and the hybrid hasn't tested any other charge. The valence-band top is the perfect cell's highest level, moved by r²SCAN's step from its k-point to the true top, and the gap of 2.0 eV is HSE06's by our DFT code.", "An electron that might trap itself beside it wasn't sought. Only the nearest neighbours are listed, so longer bonds may be left out.", "The remaining notes are on the crystal's structure and ground state.", "The gap in r²SCAN is typically 20 to 30% too narrow, by our tests."], "structure": {"cell": {"a": 5.793}, "sites": [["In", "3c", 0, 0.5, 0.5], ["Al", "1a", 0, 0, 0], ["P", "4e", 0.2386, 0.2386, 0.2386]], "relaxed_in": "r²SCAN", "starting_structure": "a calculated one from the Alexandria database"}, "values": {"host_band_gap_eV": 2.0, "stable_charges": [0], "transition_levels": []}, "ground_state": {"method": "r²SCAN", "program": "our DFT code", "energy_above_hull_meV_per_atom": 9, "magnetic_order": "none"}, "notes_on_the_results": {"notes": ["Charges from +2 to −2 were calculated, in a supercell of 48 atoms whose images lie 10.0 Å apart. There, at one mean-value k-point, away from Γ, VASP relaxed 14 defect structures with PBEsol, and then, with r²SCAN, the best at each charge that the defect held. A relaxation stops, often at its first step in the second functional, once it is predicted to gain under 4 meV more in the first or 8 meV in the second, and that gain is counted. One that runs out of steps may have up to 50 meV left. The size correction (after Kumagai and Oba) uses a static permittivity of 11.7.", "The defect is neutral at every Fermi level, with no level found in the gap. No positive state was found to be stable in the gap. No negative state was found to be stable in the gap.", "Counting from the valence-band top, the study from r²SCAN's energies, in the same gap, has no level in the gap.", "At a charge of 0, it has 4 P at 2.39 Å, where In had 4 P at 2.55 Å."]}, "run_times": {"this_property": ["Our DFT code, r²SCAN single point (8 atoms, 54 k-points): 5 s on 4 vCPUs (AMD EPYC).", "Our DFT code, HSE06 single point with band energies (8 atoms, 54 k-points, bands at 1 k-point): 16 s on 16 vCPUs (AMD EPYC).", "Our DFT code, r²SCAN single point with band energies (8 atoms, 5×5×5 k-mesh, bands at 4 k-points): 6 s on 4 vCPUs (AMD EPYC).", "Our DFT code, r²SCAN DFPT Γ-point phonons, permittivity and Born charges with their ground state (8 atoms, 5×5×5 k-mesh, further k-points of its own for the field's response): 20 s on 16 vCPUs (AMD EPYC).", "pydefect, finite-size charge corrections, 13 runs: 2 to 3 s each on 4 vCPUs (AMD EPYC), summing to 28 s.", "Its runs, timed or not, include those on the perfect crystal, and the semilocal search for the defect's structures."]}}